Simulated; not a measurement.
{"material": "Si₀.₆₈₇₅Ge₀.₃₁₂₅/Si₀.₄₆₈₇₅Ge₀.₅₃₁₂₅ on Si(001)", "family": "junctions of silicon, germanium and tin", "design": {"substrate": "Si", "face": "001", "first": "Si0.6875Ge0.3125", "second": "Si0.46875Ge0.53125"}, "junction": "Si₀.₆₈₇₅Ge₀.₃₁₂₅/Si₀.₄₆₈₇₅Ge₀.₅₃₁₂₅ on Si(001)", "substrate": "Si", "face": "001", "method": "VASP. Each layer is strained to the substrate's lattice and relaxed in r²SCAN+rVV10. Its band edges are HSE06's, plus the shift that spin–orbit coupling gives the valence edge in r²SCAN. A superlattice of the two, relaxed in r²SCAN, lines them up. An alloy's conduction edge is the centre of its lowest unfolded valley. Its valence edge comes from the centre of its cell's three top levels, split again by the standard three-band formula, with its parents' calculated splitting under this strain and the cell's own strength of spin–orbit coupling.", "check_against_measurements": {"summary": "Against 19 measured junctions on (001), the barrier for holes missed by 0.10 eV on average, which passed narrowly. Most were measured by only one laboratory each, 17 have pure silicon as one side, and only three differ in tin, by up to 10%. The four barriers for electrons all join silicon to alloys with at most 35% germanium, so those in germanium-rich or tin alloys are unchecked, as are junctions of germanium with its tin alloys, the (110) face and the gaps.", "properties": {"barrier for holes": {"bar": "met", "least_change_taken_as_resolved": "0.2 eV"}, "barrier for electrons": {"bar": "missed, with only four measured junctions against the six needed, though those were 0.05 eV off on average", "least_change_taken_as_resolved": "0.2 eV"}}}, "limits": "The atoms are at rest and the interfaces abrupt. Each layer is taken as coherent and uniform, whether or not it could be grown so. This method's gaps are mostly too small, by up to about 0.3 eV in cubic III–V compounds, 0.5 in cubic II–VI ones and 0.9 in ZnO, so it can close a narrow gap that is really open. Against the centre of the top levels in cells of 256 atoms, in r²SCAN without spin–orbit coupling, an alloy's valence edge was mostly within 0.04 eV, but up to 0.12 too low in alloys of very unlike anions, whose highest, partly localised level lay up to 0.18 above it. The small cell also mixes the valleys, so the conduction edge can lie 0.3 eV above the cell's lowest level, and is then uncertain by about 0.1.", "definition": "A barrier is the step in energy that a carrier meets in passing from the first layer into the second, as the mean of the superlattice's two interfaces. For electrons it is the second layer's conduction edge less the first's, and for holes the first layer's valence edge less the second's.", "barriers_eV": {"HSE06": {"electrons": 0.087, "holes": -0.207}, "HSE06 with spin–orbit coupling": {"electrons": 0.087, "holes": -0.225}}, "alignment_as_calculated": "of type II, with electrons in the first layer and holes in the second, whose edges lie 0.67 eV apart, though its smaller barrier is near enough to zero for the method's error to change the type", "first_layer": {"material": "Si0.6875Ge0.3125", "cell": "one special quasirandom structure of 32 atoms", "unstrained_a_by_Vegards_law_A": 5.5, "mean_strain_in_plane_percent": -1.24, "strain_along_growth_axis_percent": 0.69, "mean_tensile_stress_in_plane_GPa": -2.0, "mean_bond_lengths_A": {"Ge–Ge": 2.417, "Si–Ge": 2.381, "Si–Si": 2.345}, "band_gap_eV": {"HSE06": 0.94, "HSE06 with spin–orbit coupling": 0.896}, "HSE06_valleys_above_conduction_edge_eV": {"Δ": [0.0, 0.0, 0.15], "X": [0.12, 0.11, 0.25], "L": [0.8, 0.81, 0.81, 0.8], "Γ": [2.15]}, "splitting_of_top_two_valence_bands_from_its_parents_under_this_strain_eV": 0.064, "small_cells_own_highest_level_above_the_valence_edge_eV": -0.001, "structure_before_relaxing": {"cell_A": [[7.682, 0.0, 0.0], [0.0, 7.682, 0.0], [0.0, 0.0, 11.129]], "symbols": ["Si", "Si", "Ge", "Si", "Ge", "Si", "Si", "Si", "Si", "Si", "Si", "Si", "Si", "Ge", "Si", "Si", "Ge", "Si", "Ge", "Si", "Si", "Si", "Si", "Si", "Si", "Ge", "Ge", "Ge", "Ge", "Ge", "Si", "Si"], "positions_A": [[0.0, 0.0, 0.696], [1.92, 0.0, 2.087], [1.92, 1.92, 3.478], [0.0, 1.92, 4.869], [0.0, 0.0, 6.26], [1.92, 0.0, 7.651], [1.92, 1.92, 9.043], [0.0, 1.92, 10.434], [0.0, 3.841, 0.696], [1.92, 3.841, 2.087], [1.92, 5.762, 3.478], [0.0, 5.762, 4.869], [0.0, 3.841, 6.26], [1.92, 3.841, 7.651], [1.92, 5.762, 9.043], [0.0, 5.762, 10.434], [3.841, 0.0, 0.696], [5.762, 0.0, 2.087], [5.762, 1.92, 3.478], [3.841, 1.92, 4.869], [3.841, 0.0, 6.26], [5.762, 0.0, 7.651], [5.762, 1.92, 9.043], [3.841, 1.92, 10.434], [3.841, 3.841, 0.696], [5.762, 3.841, 2.087], [5.762, 5.762, 3.478], [3.841, 5.762, 4.869], [3.841, 3.841, 6.26], [5.762, 3.841, 7.651], [5.762, 5.762, 9.043], [3.841, 5.762, 10.434]]}, "structure_after_relaxing": {"cell_A": [[7.682, 0.0, 0.0], [0.0, 7.682, 0.0], [0.0, 0.0, 11.075]], "symbols": ["Si", "Si", "Ge", "Si", "Ge", "Si", "Si", "Si", "Si", "Si", "Si", "Si", "Si", "Ge", "Si", "Si", "Ge", "Si", "Ge", "Si", "Si", "Si", "Si", "Si", "Si", "Ge", "Ge", "Ge", "Ge", "Ge", "Si", "Si"], "positions_A": [[0.004, 0.001, 0.683], [1.889, -0.02, 2.068], [1.917, 1.92, 3.451], [0.005, 1.936, 4.865], [0.007, -0.003, 6.252], [1.94, 0.004, 7.65], [1.914, 1.896, 9.023], [0.007, 1.907, 10.388], [0.027, 3.84, 0.651], [1.919, 3.86, 2.045], [1.892, 5.761, 3.428], [0.029, 5.745, 4.845], [0.005, 3.844, 6.205], [1.888, 3.838, 7.645], [1.917, 5.787, 9.018], [0.003, 5.776, 10.384], [3.837, -0.004, 0.689], [5.793, 0.004, 2.048], [5.765, 1.894, 3.474], [3.836, 1.886, 4.861], [3.834, 0.021, 6.273], [5.742, 0.0, 7.646], [5.768, 1.901, 9.028], [3.833, 1.936, 10.369], [3.811, 3.844, 0.655], [5.76, 3.836, 2.023], [5.791, 5.785, 3.45], [3.811, 5.799, 4.839], [3.839, 3.821, 6.224], [5.796, 3.842, 7.639], [5.765, 5.783, 9.023], [3.837, 5.745, 10.363]]}}, "second_layer": {"material": "Si0.46875Ge0.53125", "cell": "one special quasirandom structure of 32 atoms", "unstrained_a_by_Vegards_law_A": 5.548, "mean_strain_in_plane_percent": -2.09, "strain_along_growth_axis_percent": 1.32, "mean_tensile_stress_in_plane_GPa": -3.4, "mean_bond_lengths_A": {"Ge–Ge": 2.419, "Si–Ge": 2.376, "Si–Si": 2.34}, "band_gap_eV": {"HSE06": 0.82, "HSE06 with spin–orbit coupling": 0.758}, "HSE06_valleys_above_conduction_edge_eV": {"Δ": [0.0, 0.0, 0.29], "X": [0.14, 0.14, 0.39], "L": [0.57, 0.58, 0.58, 0.6], "Γ": [1.77]}, "splitting_of_top_two_valence_bands_from_its_parents_under_this_strain_eV": 0.096, "small_cells_own_highest_level_above_the_valence_edge_eV": 0.003, "structure_before_relaxing": {"cell_A": [[7.682, 0.0, 0.0], [0.0, 7.682, 0.0], [0.0, 0.0, 11.319]], "symbols": ["Ge", "Ge", "Ge", "Ge", "Si", "Si", "Si", "Ge", "Ge", "Si", "Ge", "Ge", "Si", "Ge", "Ge", "Ge", "Ge", "Si", "Si", "Si", "Si", "Ge", "Si", "Si", "Ge", "Ge", "Ge", "Si", "Si", "Si", "Ge", "Si"], "positions_A": [[0.0, 0.0, 0.707], [1.92, 0.0, 2.122], [1.92, 1.92, 3.537], [0.0, 1.92, 4.952], [0.0, 0.0, 6.367], [1.92, 0.0, 7.782], [1.92, 1.92, 9.196], [0.0, 1.92, 10.611], [0.0, 3.841, 0.707], [1.92, 3.841, 2.122], [1.92, 5.762, 3.537], [0.0, 5.762, 4.952], [0.0, 3.841, 6.367], [1.92, 3.841, 7.782], [1.92, 5.762, 9.196], [0.0, 5.762, 10.611], [3.841, 0.0, 0.707], [5.762, 0.0, 2.122], [5.762, 1.92, 3.537], [3.841, 1.92, 4.952], [3.841, 0.0, 6.367], [5.762, 0.0, 7.782], [5.762, 1.92, 9.196], [3.841, 1.92, 10.611], [3.841, 3.841, 0.707], [5.762, 3.841, 2.122], [5.762, 5.762, 3.537], [3.841, 5.762, 4.952], [3.841, 3.841, 6.367], [5.762, 3.841, 7.782], [5.762, 5.762, 9.196], [3.841, 5.762, 10.611]]}, "structure_after_relaxing": {"cell_A": [[7.682, 0.0, 0.0], [0.0, 7.682, 0.0], [0.0, 0.0, 11.242]], "symbols": ["Ge", "Ge", "Ge", "Ge", "Si", "Si", "Si", "Ge", "Ge", "Si", "Ge", "Ge", "Si", "Ge", "Ge", "Ge", "Ge", "Si", "Si", "Si", "Si", "Ge", "Si", "Si", "Ge", "Ge", "Ge", "Si", "Si", "Si", "Ge", "Si"], "positions_A": [[-0.036, 0.014, 0.726], [1.936, 0.003, 2.112], [1.951, 1.95, 3.534], [-0.027, 1.919, 4.937], [0.025, 0.012, 6.356], [1.937, 0.03, 7.703], [1.95, 1.893, 9.112], [-0.0, 1.921, 10.484], [0.026, 3.828, 0.727], [1.938, 3.836, 2.113], [1.951, 5.73, 3.536], [0.0, 5.761, 4.974], [-0.031, 3.828, 6.355], [1.935, 3.811, 7.702], [1.951, 5.792, 9.112], [-0.004, 5.762, 10.536], [3.876, 0.012, 0.667], [5.743, 0.03, 2.135], [5.731, 1.892, 3.535], [3.865, 1.919, 4.938], [3.818, 0.01, 6.303], [5.748, 0.026, 7.708], [5.732, 1.948, 9.112], [3.841, 1.921, 10.487], [3.815, 3.83, 0.667], [5.744, 3.812, 2.135], [5.732, 5.793, 3.536], [3.842, 5.761, 4.97], [3.872, 3.83, 6.303], [5.746, 3.815, 7.708], [5.731, 5.731, 9.112], [3.845, 5.762, 10.534]]}}, "superlattice_before_relaxing": {"cell_A": [[7.682, 0.0, 0.0], [0.0, 7.682, 0.0], [0.0, 0.0, 33.476]], "symbols": ["Si", "Si", "Ge", "Si", "Ge", "Si", "Si", "Si", "Si", "Si", "Si", "Si", "Si", "Ge", "Si", "Si", "Ge", "Si", "Ge", "Si", "Si", "Si", "Si", "Si", "Si", "Ge", "Ge", "Ge", "Ge", "Ge", "Si", "Si", "Si", "Si", "Ge", "Si", "Si", "Si", "Si", "Si", "Ge", "Si", "Ge", "Si", "Si", "Ge", "Ge", "Ge", "Ge", "Ge", "Ge", "Ge", "Si", "Si", "Si", "Ge", "Ge", "Si", "Ge", "Ge", "Si", "Ge", "Ge", "Ge", "Ge", "Si", "Si", "Si", "Si", "Ge", "Si", "Si", "Ge", "Ge", "Ge", "Si", "Si", "Si", "Ge", "Si", "Ge", "Ge", "Ge", "Ge", "Ge", "Si", "Ge", "Ge", "Ge", "Si", "Si", "Si", "Ge", "Ge", "Ge", "Si"], "positions_A": [[0.004, 0.001, 0.683], [1.889, 7.662, 2.068], [1.917, 1.92, 3.451], [0.005, 1.936, 4.865], [0.007, 7.679, 6.252], [1.94, 0.004, 7.65], [1.914, 1.896, 9.023], [0.007, 1.907, 10.388], [0.027, 3.84, 0.651], [1.919, 3.86, 2.045], [1.892, 5.761, 3.428], [0.029, 5.745, 4.845], [0.005, 3.844, 6.205], [1.888, 3.838, 7.645], [1.917, 5.787, 9.018], [0.003, 5.776, 10.384], [3.837, 7.678, 0.689], [5.793, 0.004, 2.048], [5.765, 1.894, 3.474], [3.836, 1.886, 4.861], [3.834, 0.021, 6.273], [5.742, 0.0, 7.646], [5.768, 1.901, 9.028], [3.833, 1.936, 10.369], [3.811, 3.844, 0.655], [5.76, 3.836, 2.023], [5.791, 5.785, 3.45], [3.811, 5.799, 4.839], [3.839, 3.821, 6.224], [5.796, 3.842, 7.639], [5.765, 5.783, 9.023], [3.837, 5.745, 10.363], [0.004, 0.001, 11.758], [1.889, 7.662, 13.143], [1.917, 1.92, 14.526], [0.005, 1.936, 15.94], [0.027, 3.84, 11.727], [1.919, 3.86, 13.121], [1.892, 5.761, 14.504], [0.029, 5.745, 15.92], [3.837, 7.678, 11.764], [5.793, 0.004, 13.123], [5.765, 1.894, 14.549], [3.836, 1.886, 15.936], [3.811, 3.844, 11.731], [5.76, 3.836, 13.099], [5.791, 5.785, 14.525], [3.811, 5.799, 15.914], [7.646, 0.014, 17.339], [1.936, 0.003, 18.725], [1.951, 1.95, 20.147], [7.655, 1.919, 21.551], [0.025, 0.012, 22.969], [1.937, 0.03, 24.316], [1.95, 1.893, 25.725], [7.682, 1.921, 27.097], [0.026, 3.828, 17.34], [1.938, 3.836, 18.726], [1.951, 5.73, 20.149], [0.0, 5.761, 21.587], [7.651, 3.828, 22.968], [1.935, 3.811, 24.315], [1.951, 5.792, 25.725], [7.678, 5.762, 27.149], [3.876, 0.012, 17.28], [5.743, 0.03, 18.748], [5.731, 1.892, 20.148], [3.865, 1.919, 21.551], [3.818, 0.01, 22.916], [5.748, 0.026, 24.321], [5.732, 1.948, 25.725], [3.841, 1.921, 27.1], [3.815, 3.83, 17.28], [5.744, 3.812, 18.748], [5.732, 5.793, 20.149], [3.842, 5.761, 21.583], [3.872, 3.83, 22.916], [5.746, 3.815, 24.321], [5.731, 5.731, 25.725], [3.845, 5.762, 27.147], [7.646, 0.014, 28.581], [1.936, 0.003, 29.967], [1.951, 1.95, 31.389], [7.655, 1.919, 32.792], [0.026, 3.828, 28.582], [1.938, 3.836, 29.968], [1.951, 5.73, 31.391], [0.0, 5.761, 32.829], [3.876, 0.012, 28.522], [5.743, 0.03, 29.99], [5.731, 1.892, 31.39], [3.865, 1.919, 32.793], [3.815, 3.83, 28.522], [5.744, 3.812, 29.99], [5.732, 5.793, 31.391], [3.842, 5.761, 32.825]]}, "superlattice_after_relaxing": {"cell_A": [[7.682, 0.0, 0.0], [0.0, 7.682, 0.0], [0.0, 0.0, 33.476]], "symbols": ["Si", "Si", "Ge", "Si", "Ge", "Si", "Si", "Si", "Si", "Si", "Si", "Si", "Si", "Ge", "Si", "Si", "Ge", "Si", "Ge", "Si", "Si", "Si", "Si", "Si", "Si", "Ge", "Ge", "Ge", "Ge", "Ge", "Si", "Si", "Si", "Si", "Ge", "Si", "Si", "Si", "Si", "Si", "Ge", "Si", "Ge", "Si", "Si", "Ge", "Ge", "Ge", "Ge", "Ge", "Ge", "Ge", "Si", "Si", "Si", "Ge", "Ge", "Si", "Ge", "Ge", "Si", "Ge", "Ge", "Ge", "Ge", "Si", "Si", "Si", "Si", "Ge", "Si", "Si", "Ge", "Ge", "Ge", "Si", "Si", "Si", "Ge", "Si", "Ge", "Ge", "Ge", "Ge", "Ge", "Si", "Ge", "Ge", "Ge", "Si", "Si", "Si", "Ge", "Ge", "Ge", "Si"], "positions_A": [[0.007, 0.006, 0.711], [1.893, 7.667, 2.083], [1.921, 1.919, 3.471], [0.005, 1.935, 4.877], [0.008, 7.679, 6.262], [1.939, 0.004, 7.658], [1.913, 1.895, 9.027], [0.007, 1.904, 10.387], [0.02, 3.833, 0.707], [1.928, 3.854, 2.063], [1.895, 5.762, 3.437], [0.031, 5.747, 4.853], [0.005, 3.845, 6.212], [1.886, 3.839, 7.654], [1.917, 5.789, 9.023], [0.003, 5.781, 10.382], [3.834, 7.679, 0.695], [5.789, 0.003, 2.059], [5.761, 1.888, 3.494], [3.836, 1.883, 4.882], [3.833, 0.021, 6.288], [5.742, 0.001, 7.653], [5.768, 1.9, 9.032], [3.833, 1.937, 10.37], [3.819, 3.841, 0.669], [5.752, 3.835, 2.058], [5.788, 5.791, 3.469], [3.808, 5.803, 4.854], [3.838, 3.822, 6.237], [5.797, 3.843, 7.647], [5.765, 5.785, 9.027], [3.837, 5.747, 10.364], [0.003, 0.002, 11.761], [1.891, 7.662, 13.139], [1.913, 1.923, 14.514], [0.006, 1.926, 15.93], [0.031, 3.842, 11.71], [1.911, 3.863, 13.111], [1.888, 5.76, 14.499], [0.025, 5.758, 15.914], [3.839, 7.679, 11.763], [5.791, 0.006, 13.126], [5.769, 1.909, 14.538], [3.835, 1.921, 15.91], [3.808, 3.846, 11.727], [5.768, 3.836, 13.075], [5.798, 5.773, 14.511], [3.817, 5.765, 15.89], [7.663, -0.001, 17.316], [1.922, 0.001, 18.751], [1.94, 1.954, 20.158], [7.652, 1.92, 21.564], [0.025, 0.012, 22.973], [1.939, 0.031, 24.311], [1.951, 1.892, 25.717], [7.68, 1.918, 27.083], [0.025, 3.844, 17.324], [1.925, 3.839, 18.736], [1.946, 5.727, 20.163], [-0.001, 5.76, 21.6], [7.65, 3.828, 22.974], [1.937, 3.81, 24.312], [1.952, 5.794, 25.719], [7.675, 5.763, 27.139], [3.86, 0.026, 17.325], [5.76, 0.022, 18.743], [5.744, 1.89, 20.143], [3.869, 1.919, 21.541], [3.819, 0.012, 22.911], [5.746, 0.025, 24.317], [5.731, 1.947, 25.715], [3.842, 1.92, 27.088], [3.817, 3.819, 17.319], [5.757, 3.821, 18.76], [5.738, 5.796, 20.159], [3.843, 5.761, 21.584], [3.874, 3.827, 22.91], [5.744, 3.813, 24.317], [5.729, 5.729, 25.717], [3.846, 5.761, 27.139], [7.638, 0.016, 28.571], [1.937, 0.004, 29.94], [1.954, 1.942, 31.369], [7.667, 1.919, 32.779], [0.027, 3.824, 28.564], [1.935, 3.832, 29.953], [1.949, 5.736, 31.36], [0.004, 5.76, 32.8], [3.882, 0.013, 28.51], [5.74, 0.033, 29.991], [5.73, 1.903, 31.39], [3.855, 1.938, 32.782], [3.813, 3.828, 28.51], [5.746, 3.805, 29.969], [5.732, 5.779, 31.371], [3.836, 5.741, 32.787]]}, "run_times": ["r²SCAN+rVV10 relaxation of a strained layer in VASP, 2 runs (32 atoms): 845 to 1,401 s each on 16 vCPUs (AMD EPYC).", "r²SCAN and HSE06 levels of a strained layer in VASP, 2 runs (32 atoms): 1,173 to 1,440 s each on 16 vCPUs (AMD EPYC).", "r²SCAN levels of a strained layer, without and with spin–orbit coupling, in VASP, 2 runs (32 atoms): 397 to 614 s each on 16 vCPUs (AMD EPYC, Intel Xeon).", "r²SCAN relaxation of the superlattice in VASP (96 atoms): 662 s on 60 vCPUs (AMD EPYC)."]}